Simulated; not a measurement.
{"formula": "Fe15Rh", "space_group": "Pm-3m", "property": "Bader charges", "method": {"name": "r²SCAN, with Bader's analysis of the density", "program": "our DFT code", "known_error": "In our tests on over 100 crystals, our DFT code's and VASP's mean charges of an element differed by 0.01 e in the median, and by about 0.3 e at most, in perchlorates, where our DFT code's match a calculation with all the electrons."}, "notes": ["Sites are numbered by element in the order of the structure's list, and are given only where an element's atoms differ by 0.05 e or more.", "A Bader charge is not an oxidation state: in a salt it's usually smaller, and in an alloy it also counts how the atoms share the space.", "Our own script averages the atoms' charges, and gives any maximum of the density on a bond between two like atoms of a non-metal or metalloid to those atoms.", "Electrons between the atoms, as in an electride, count as an atom's unless the density has a maximum there.", "The remaining notes are on the crystal's structure and ground state.", "r²SCAN puts the magnetic metals Cr, Fe and Co too low in energy beside many of their compounds, so one that has been made can seem unstable, most of all where that element is among its competing phases.", "r²SCAN can give a metal moments that are too large, or that the real one lacks, and can choose the wrong order."], "caution": "The crystal's structure or ground state is in some doubt; see the notes after the results.", "values": {"mean_charges_e": {"Fe": 0.06, "Rh": -0.87}, "charges_of_unlike_sites_e": {"Fe1": -0.05, "Fe2": 0.06, "Fe3": 0.0, "Fe4": 0.09}, "mean_basin_volumes_Å3": {"Fe": 11.6, "Rh": 16.3}}, "structure": {"cell": {"a": 5.758}, "sites": [["Fe", "1a", 0, 0, 0], ["Fe", "3c", 0, 0.5, 0.5], ["Fe", "3d", 0.5, 0, 0], ["Fe", "8g", 0.2473, 0.2473, 0.2473], ["Rh", "1b", 0.5, 0.5, 0.5]], "relaxed_in": "r²SCAN", "starting_structure": "a guess, made by putting other elements into another crystal's structure, and relaxing or resizing it with learned potentials"}, "ground_state": {"method": "r²SCAN", "program": "our DFT code", "energy_above_hull_meV_per_atom": 3, "magnetic_order": "ferromagnetic"}, "notes_on_the_results": {"notes": ["The remaining notes are on the crystal's structure and ground state.", "The ground state leaves out spin–orbit coupling, which is strong on Rh, and can change or remove the moments, and with them the order and any gap."]}, "run_times": {"this_property": ["Our DFT code, r²SCAN single point with Bader charges (16 atoms, 1,024 k-points, spin-polarised): 53 s on 16 vCPUs (AMD EPYC)."]}}